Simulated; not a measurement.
{"formula": "Sc5Si2S2", "space_group": "Cmce", "property": "plasma frequency and Fermi velocity", "method": {"name": "r²SCAN", "program": "The DFT code and BoltzTraP2 26.3.1", "known_error": "In our tests on 28 metals, its plasma frequencies missed the measured ones by 13% in the median and were mostly too high, most of all in the magnets Fe and FeSn, at 1.7 and 2.6 times the measured."}, "notes": ["BoltzTraP2 interpolated the bands from 808 irreducible k-points. The sums over the Fermi surface are at 300 K, without spin–orbit coupling. The plasma frequency is Drude's, unscreened. All electrons are taken to have one mean free path λ, which isn't calculated. Correlations that make electrons heavier are left out.", "These are the figures of the magnetic order that is given, and can change much with that order."], "caution": "The crystal's structure or ground state is in some doubt; see the notes after the results.", "structure": {"cell": {"a": 13.319, "b": 6.986, "c": 7.009}, "sites": [["Sc", "4a", 0, 0, 0], ["Sc", "16g", 0.1375, 0.1684, 0.335], ["Si", "8f", 0, 0.1263, 0.6255], ["S", "8d", 0.2009, 0, 0]], "relaxed_in": "r²SCAN", "starting_structure": "a calculated one from the Alexandria database"}, "values": {"plasma_frequency_eV": 2.14, "rms_fermi_velocity_1e5_m_per_s": 2.2, "resistivity_times_mean_free_path_1e-16_ohm_m2": 25.3, "lowest_plasma_frequency_eV": 1.98, "highest_plasma_frequency_eV": 2.42, "resistivity_times_mean_free_path_along_best_axis_1e-16_ohm_m2": 20.3, "resistivity_times_mean_free_path_along_worst_axis_1e-16_ohm_m2": 29.4, "spin_polarisation_of_current_percent": 11}, "ground_state": {"method": "r²SCAN", "program": "dft", "energy_above_hull_meV_per_atom": 78, "magnetic_order": "ferromagnetic"}, "notes_on_the_results": {"notes": ["The plasma frequency is 2.42 eV along b, 2.00 along c and 1.98 along a, with a root mean square of 2.14.", "The resistivity times λ is 20.3 × 10⁻¹⁶ Ω m² along b, 28.4 along c and 29.4 along a, with a harmonic mean of 25.3.", "The mean plasma frequency is 1.60 eV for the majority spin and 1.43 eV for the minority spin, which add in squares. In these sums the two spins have 0.29 and 0.37 states per eV and atom, with root-mean-square velocities of 2.47 and 1.97 × 10⁵ m/s. With one relaxation time, the current's spin polarisation is 11%, in favour of the majority spin.", "The remaining notes are on the crystal's structure and ground state.", "DFT often gives a metal weak moments that the real one lacks, so this one's may not be real."]}, "run_times": {"this_property": ["r²SCAN single point with band energies, 8 runs (18 atoms, 300 k-points, spin-polarised): from 31 s (bands at 60 k-points) to 2.1 min (bands at 320 k-points) on 16 vCPUs (AMD EPYC), summing to 10 min.", "BoltzTraP2, band interpolation and Boltzmann transport, 4 runs (18 atoms, 19 bands): from 6 s (60 irreducible k-points) to 17 s (808 irreducible k-points) on 4 vCPUs (AMD EPYC), summing to 38 s.", "Together these used 2.8 vCPU-hours."]}}